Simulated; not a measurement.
{"material": "I4/m Ta₄N₅(100) on P-6m2 LiPd(10-10)", "family": "joints between two conductors", "design": {"substrate": "LiPd", "film": "Ta4N5", "fit": 1}, "method": "One abrupt interface between two stoichiometric slabs in vacuum, at 0 K, with the film strained to the substrate. Indices are on the axes of each space group's standard setting. Each crystal was relaxed beforehand in r²SCAN+rVV10 in VASP. The learned potential PET-MAD ranked its faces and endings, and with D3 chose the arrangement, and but for magnetic metals and some other magnets set the film's thinning and inner displacements and each slab's far face, which DFT holds as they are. r²SCAN+rVV10 in our DFT code (PAW, 480 eV, dipole correction) relaxed up to 6 Å on each side of the interface, and the same atoms of each slab alone, for up to three pairs of endings. The values are those of the pair with the highest work of separation less the cost of its two cuts, which is the potential's less what the bare slabs gain in DFT.", "check_against_measurements": {"summary": "The works were compared with published values for 30 pairs. The 6 pairs of solid elements, whose values rest on estimated surface energies, were 0.27 J/m² off (root mean square), but the 24 of a metal on a carbide, nitride or boride, mostly measured as liquid drops and then raised by 28% (the median by which the solid metals' calculated surface energies exceed their liquids' measured surface tensions), were 1.3 J/m² too high on average, and their differences hardly beat predicting none (1.15 against 1.26 J/m²). The work functions of 41 faces, nearly all of elements, were 0.31 eV off, and 0.11 eV too low on average. Works between other compounds, and the distance, are unchecked. About a fifth of the library was added after this comparison: most of its magnets, ordered alloys and semimetals, every crystal of over 24 atoms, and those with Pr, Nd or a noble gas.", "properties": {"work of separation": {"bar": "missed, with an error in a change of 1.18 J/m², against a bar of 0.45 and 1.44 for predicting no change", "least_change_taken_as_resolved": "1.45 J/m²"}, "contact potential": {"bar": "missed, with an error in a change of 0.41 eV, against a bar of 0.30 and 0.82 for predicting no change", "least_change_taken_as_resolved": "0.45 eV"}}}, "warnings": ["Nothing tests how far the two crystals would react in time, or whether this interface could be grown. Other faces, endings or oxygen contents can give very different values."], "caution": "Some of these results are doubtful; see the notes after them.", "substrate": {"formula": "LiPd", "space_group": "P-6m2", "lattice_lengths_A": [2.76, 2.76, 4.127], "face": "(10-10)", "cells_in_the_ending": 1, "outer_planes_before_relaxing": "Pd, Li at 0.8 Å, Pd at 2.4 Å", "on_the_relaxed_bare_face": "each element's outermost atom lies at a depth of 0.0 Å for Pd and 0.4 Å for Li", "bare_work_function_eV": 4.51}, "film": {"formula": "Ta4N5", "space_group": "I4/m", "lattice_lengths_A": [6.849, 6.849, 4.263], "face": "(100)", "cells_in_the_ending": 1, "outer_planes_before_relaxing": "TaN, TaN at 0.8 Å, TaN at 1.4 Å, TaN at 2.1 Å", "on_the_relaxed_bare_face": "each element's outermost atom lies at a depth of 0.0 Å for N and 0.3 Å for Ta", "note": "The lattice lengths are the unstrained crystal's, and the bare levels the strained film's.", "bare_work_function_eV": 3.55}, "fit": "2 cells of Ta₄N₅(100) on 5 of LiPd(10-10), with [001] along [0001], in 57.0 Å² and 122 atoms; the film is strained by +0.8% and −3.2% in the plane and +1.2% along its normal", "values": {"work_of_separation_J_per_m2": 2.75, "shortest_distance_across_A": 2.04, "contact_potential_eV": -0.96}, "standard_errors": {}, "definitions": {"work_of_separation_J_per_m2": "The energy to part the interface into two relaxed slabs, with the film still strained.", "shortest_distance_across_A": "The shortest distance between an atom of the substrate and one of the film.", "contact_potential_eV": "The film's work function less the substrate's, on the bare faces that join."}, "search": ["the learned potential PET-MAD, with D3's dispersion, relaxed 32 placings of 2 pairs of endings, and has a work of separation of 2.76 J/m² for this one", "LiPd ends, before relaxing and in one cell of its face, in Pd, Li at 0.8 Å, Pd at 2.4 Å", "Ta₄N₅ ends, before relaxing and in one cell of its face, in TaN, TaN at 0.8 Å, TaN at 1.4 Å, TaN at 2.1 Å"], "other_endings": ["in the same DFT with Ta₄N₅ ending in N, TaN at 0.7 Å, TaN at 1.4 Å, TaN at 2.0 Å, which ranks 0.70 J/m² behind: contact potential −0.25 eV and work of separation 2.10 J/m², with a bare work function of 4.26 eV for Ta₄N₅ and N–Pd nearest across (its joined cell's furthest atom, of Li, moved 1.98 Å; less sure, for a rearranged joined cell and the start of a reaction or of mixing)"], "bonding": "shortest distance across 2.04 Å (N–Li, the film's atom first); contacts within 1.17 times their covalent radii and 0.7 Å of both atoms' shortest: N–Li 7.0 per nm² at 2.04–2.27 Å, N–Pd 3.5 per nm² at 2.18–2.20 Å, Ta–Pd 10.5 per nm² at 2.48–2.82 Å", "structure": {"cell_A": [[0.0, 4.127, 0.0], [-13.801, 0.0, 0.0], [0.0, 0.0, 38.4]], "symbols": "Li Pd Li Pd Li Pd Li Pd Li Pd Li Pd Li Pd Li Pd Li Pd Li Pd Li Pd Li Pd Li Pd Li Pd Li Pd Li Pd Li Pd Li Pd Li Pd Li Pd Li Pd Li Pd Li Pd Li Pd Li Pd N N Ta N Ta Ta N Ta N N N Ta N Ta Ta N Ta N N N Ta N Ta Ta N Ta N N N Ta N Ta Ta N Ta N N N Ta N Ta Ta N Ta N N N Ta N Ta Ta N Ta N N N Ta N Ta Ta N Ta N N N Ta N Ta Ta N Ta N", "substrate_atoms": 50, "positions_from_the_learned_potential_A": [[-8.29, 4.12, 6.57], [-9.67, 2.06, 7.53], [-9.66, 4.13, 9.05], [-8.28, 2.06, 9.89], [-8.28, 0.0, 11.46], [-9.63, 2.06, 12.2], [-9.63, 0.06, 14.02], [-8.21, 2.14, 14.55], [-11.76, 0.52, 16.16], [-9.81, 2.87, 16.43], [-5.53, 4.12, 6.57], [-6.91, 2.06, 7.53], [-6.9, 4.13, 9.05], [-5.52, 2.06, 9.89], [-5.52, 0.0, 11.46], [-6.88, 2.08, 12.23], [-6.93, 0.09, 13.93], [-5.55, 2.27, 14.61], [-8.54, 0.7, 16.91], [-7.07, 2.68, 17.14], [-2.77, 4.12, 6.57], [-4.15, 2.06, 7.53], [-4.14, 4.13, 9.05], [-2.76, 2.06, 9.89], [-2.76, 0.0, 11.46], [-4.14, 2.09, 12.27], [-4.13, 0.15, 14.04], [-2.8, 2.23, 14.63], [-5.77, 0.54, 16.4], [-4.32, 2.65, 16.93], [-0.01, 4.12, 6.57], [-1.39, 2.06, 7.53], [-1.38, 4.13, 9.05], [-0.0, 2.06, 9.89], [-0.0, 0.0, 11.46], [-1.39, 2.07, 12.29], [-1.37, 0.06, 14.12], [-13.72, 2.04, 14.59], [-2.71, 0.63, 16.73], [-1.18, 2.77, 16.69], [-11.05, 4.12, 6.57], [-12.43, 2.06, 7.53], [-12.42, 4.13, 9.05], [-11.04, 2.06, 9.89], [-11.04, 0.0, 11.46], [-12.45, 2.04, 12.17], [-12.49, 4.08, 13.78], [-11.09, 2.08, 14.4], [-0.33, 0.65, 18.05], [-12.42, 2.62, 17.32], [-6.82, 2.72, 31.83], [-4.87, 0.65, 31.16], [-5.03, 2.71, 31.03], [-2.92, 2.71, 30.8], [-2.99, 0.65, 30.24], [-0.92, 2.72, 30.29], [-0.89, 0.65, 29.72], [-5.64, 0.65, 29.08], [-5.84, 2.71, 29.15], [-3.64, 0.64, 28.41], [-1.52, 2.71, 27.76], [-1.67, 0.65, 27.65], [-6.5, 0.65, 27.0], [-6.41, 2.71, 26.93], [-4.39, 0.65, 26.47], [-4.32, 2.72, 26.24], [-2.15, 2.7, 25.68], [-2.37, 0.64, 25.58], [-7.12, 2.71, 24.95], [-4.97, 0.66, 24.32], [-5.2, 2.72, 24.21], [-3.04, 2.72, 23.64], [-2.95, 0.65, 23.45], [-0.96, 2.71, 23.01], [-0.84, 0.65, 22.86], [-5.64, 0.65, 22.22], [-5.84, 2.72, 22.08], [-3.69, 0.64, 21.51], [-1.55, 2.71, 20.86], [-1.73, 0.64, 20.85], [-6.46, 0.65, 20.13], [-6.35, 2.72, 19.88], [-4.33, 0.65, 19.6], [-4.4, 2.72, 19.21], [-2.37, 2.71, 18.91], [-2.3, 0.65, 18.77], [-13.72, 2.72, 31.83], [-11.77, 0.65, 31.16], [-11.93, 2.71, 31.03], [-9.82, 2.71, 30.8], [-9.89, 0.65, 30.24], [-7.82, 2.72, 30.29], [-7.79, 0.65, 29.72], [-12.54, 0.65, 29.08], [-12.74, 2.71, 29.15], [-10.54, 0.64, 28.41], [-8.42, 2.71, 27.76], [-8.57, 0.65, 27.65], [-13.4, 0.65, 27.0], [-13.31, 2.71, 26.93], [-11.29, 0.65, 26.47], [-11.22, 2.72, 26.24], [-9.05, 2.7, 25.68], [-9.27, 0.64, 25.58], [-0.22, 2.71, 24.95], [-11.88, 0.66, 24.32], [-12.1, 2.72, 24.21], [-9.93, 2.72, 23.64], [-9.83, 0.65, 23.45], [-7.84, 2.72, 23.0], [-7.73, 0.65, 22.86], [-12.51, 0.65, 22.2], [-12.73, 2.72, 22.15], [-10.55, 0.64, 21.51], [-8.41, 2.72, 20.81], [-8.59, 0.65, 20.81], [-13.4, 0.64, 20.11], [-13.23, 2.71, 20.08], [-11.25, 0.65, 19.62], [-11.31, 2.71, 19.32], [-9.3, 2.71, 18.88], [-9.25, 0.66, 18.78]], "relaxed_positions_A": [[-8.29, 4.12, 6.57], [-9.67, 2.06, 7.53], [-9.66, 4.13, 9.05], [-8.28, 2.06, 9.89], [-8.28, 0.0, 11.46], [-9.64, 2.05, 12.22], [-9.64, 0.01, 14.15], [-8.19, 2.09, 14.55], [-11.8, 0.2, 16.21], [-9.83, 2.32, 16.51], [-5.53, 4.12, 6.57], [-6.91, 2.06, 7.53], [-6.9, 4.13, 9.05], [-5.52, 2.06, 9.89], [-5.52, 0.0, 11.46], [-6.87, 2.07, 12.25], [-6.9, 0.03, 13.91], [-5.54, 2.14, 14.71], [-8.56, 0.24, 17.02], [-7.12, 2.27, 17.19], [-2.77, 4.12, 6.57], [-4.15, 2.06, 7.53], [-4.14, 4.13, 9.05], [-2.76, 2.06, 9.89], [-2.76, 0.0, 11.46], [-4.13, 2.08, 12.33], [-4.12, 0.06, 14.04], [-2.79, 2.13, 14.79], [-5.79, 0.17, 16.42], [-4.42, 2.25, 17.13], [-0.01, 4.12, 6.57], [-1.39, 2.06, 7.53], [-1.38, 4.13, 9.05], [-0.0, 2.06, 9.89], [0.0, 0.0, 11.46], [-1.41, 2.07, 12.3], [-1.39, 0.02, 14.18], [-13.75, 2.06, 14.53], [-2.73, 0.2, 16.78], [-1.03, 2.29, 16.84], [-11.05, 4.12, 6.57], [-12.43, 2.06, 7.53], [-12.42, 4.13, 9.05], [-11.04, 2.06, 9.89], [-11.04, 0.0, 11.46], [-12.44, 2.06, 12.14], [-12.52, 4.12, 13.73], [-11.15, 2.07, 14.4], [-0.37, 0.23, 18.18], [-12.35, 2.28, 17.65], [-6.9, 2.3, 31.98], [-4.95, 0.23, 31.31], [-5.11, 2.29, 31.18], [-3.0, 2.29, 30.95], [-3.06, 0.23, 30.39], [-1.0, 2.3, 30.44], [-0.97, 0.23, 29.88], [-5.72, 0.23, 29.23], [-5.92, 2.29, 29.31], [-3.72, 0.22, 28.56], [-1.6, 2.29, 27.91], [-1.75, 0.23, 27.8], [-6.57, 0.23, 27.15], [-6.49, 2.29, 27.09], [-4.47, 0.23, 26.62], [-4.4, 2.3, 26.4], [-2.23, 2.29, 25.83], [-2.45, 0.23, 25.74], [-7.2, 2.29, 25.1], [-5.05, 0.24, 24.47], [-5.28, 2.3, 24.37], [-3.1, 2.29, 23.8], [-3.07, 0.23, 23.56], [-1.02, 2.3, 23.15], [-0.94, 0.23, 22.98], [-5.71, 0.23, 22.36], [-5.89, 2.3, 22.26], [-3.78, 0.23, 21.61], [-1.66, 2.29, 21.02], [-1.81, 0.23, 20.94], [-6.52, 0.23, 20.32], [-6.55, 2.3, 19.81], [-4.41, 0.23, 19.68], [-4.48, 2.3, 19.32], [-2.37, 2.29, 18.96], [-2.39, 0.23, 18.86], [-13.8, 2.3, 31.98], [-11.85, 0.23, 31.31], [-12.01, 2.29, 31.18], [-9.9, 2.29, 30.95], [-9.96, 0.23, 30.39], [-7.9, 2.3, 30.44], [-7.87, 0.23, 29.88], [-12.62, 0.23, 29.23], [-12.82, 2.29, 29.31], [-10.62, 0.22, 28.56], [-8.5, 2.29, 27.91], [-8.65, 0.23, 27.8], [-13.48, 0.23, 27.15], [-13.39, 2.29, 27.09], [-11.37, 0.23, 26.62], [-11.3, 2.3, 26.4], [-9.13, 2.29, 25.83], [-9.35, 0.23, 25.74], [-0.3, 2.29, 25.1], [-11.95, 0.24, 24.47], [-12.18, 2.3, 24.37], [-9.99, 2.29, 23.79], [-9.97, 0.23, 23.54], [-7.89, 2.3, 23.12], [-7.84, 0.23, 23.0], [-12.57, 0.23, 22.37], [-12.81, 2.3, 22.28], [-10.64, 0.23, 21.59], [-8.49, 2.3, 20.96], [-8.65, 0.23, 20.92], [-13.48, 0.23, 20.34], [-13.41, 2.3, 20.13], [-11.37, 0.23, 19.68], [-11.35, 2.29, 19.59], [-9.34, 2.3, 18.93], [-9.38, 0.24, 18.89]], "largest_force_eV_per_A": 0.051}, "notes_on_the_results": {"warnings": ["The joined cell has rearranged, moving an atom of Li in LiPd by 2.0 Å, and another search could end elsewhere."]}, "run_times": ["structure search with the learned potential PET-MAD and D3 (122 atoms): 323 s on 16 vCPUs (AMD EPYC).", "r²SCAN+rVV10 relaxation of a slab in our DFT code, 6 runs (50 to 122 atoms): 34 to 1,005 s each on 16 vCPUs (AMD EPYC, Intel Xeon).", "r²SCAN+rVV10 single point of a slab in our DFT code, 5 runs (50 to 122 atoms): 24 to 156 s each on 16 vCPUs (AMD EPYC, Intel Xeon)."]}